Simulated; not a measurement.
{"formula": "CePd2Ga", "space_group": "Pnma", "property": "a calculation that gave no result", "of": {"calculation": "small strains"}, "method": {"name": "small strains, for the crystal as relaxed in r²SCAN", "program": "The DFT code for the ground state"}, "notes": ["The remaining notes are on the crystal's structure and ground state.", "r²SCAN leaves the 4f electron of trivalent Ce at the Fermi level, which can make an insulator a metal. A partly filled 4f shell has several states in r²SCAN, and a calculation can end in one that is up to 0.1 eV per atom above the lowest.", "r²SCAN can give a metal moments that are too large, or that the real one lacks, and can choose the wrong order."], "caution": "The crystal's structure or ground state is in some doubt; see the notes after the results.", "structure": {"cell": {"a": 7.617, "b": 7.017, "c": 5.791}, "sites": [["Ce", "4c", 0.0365, 0.25, 0.1541], ["Pd", "8d", 0.1769, 0.052, 0.5863], ["Ga", "4c", 0.3802, 0.25, 0.8442]], "relaxed_in": "r²SCAN", "starting_structure": "a calculated one from the Materials Project"}, "ground_state": {"method": "r²SCAN", "program": "dft", "energy_above_hull_meV_per_atom": 0, "magnetic_order": "antiferromagnetic", "kind_of_order_is_decided_in_this_method": false}, "notes_on_the_results": {"notes": ["A strained cell's electrons did not reach self-consistency.", "The remaining notes are on the crystal's structure and ground state.", "Learned potentials relaxed some other structures of this formula and put them higher, and DFT didn't calculate them, so one may still be lower.", "The magnetic order is undecided, since the lowest states are too close to rank with confidence.", "In its magnetic order, a distortion shifts atoms by up to 0.01 Å, which is averaged out in the structure that is given."]}, "run_times": {"this_calculation": ["r²SCAN relaxation in a fixed cell for the elastic constants, with its SCF unconverged, 10 runs (32 atoms, 5×5×5 k-mesh, spin-polarised): 20 to 46 min each on 16 vCPUs, summing to 5.1 h."]}}